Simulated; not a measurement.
{"formula": "VCoIrAl", "space_group": "F-43m", "property": "Mössbauer parameters", "of": {"nucleus": "193Ir"}, "method": {"name": "r²SCAN", "program": "dft", "known_error": "In our tests its isomer shifts missed 7 measured ones by 0.12 mm/s on average, of a range of 2.5, but none was in an alloy."}, "notes": ["The parameters are for atoms at rest. They are calculated with harder PAW data than usual. Velocities are for the γ ray of 73 keV.", "The hyperfine field rests on the calculated magnetic order, leaves out its orbital and dipolar parts, which can be as large, and isn't given as a value. It has hardly been tested at this nucleus, and may be several times off.", "The isomer shift is against Ir metal, from the density at the nucleus by a straight line that is fitted to the measured shifts of 7 sites. So few sites make the known error itself unsure, and five of them are complex ions, which we calculated in salts of our own choice.", "The values leave out spin–orbit coupling.", "The remaining notes are on the crystal's structure and ground state.", "r²SCAN can give a metal moments that are too large, or that the real one lacks, and can choose the wrong order."], "structure": {"cell": {"a": 5.916}, "sites": [["V", "4a", 0, 0, 0], ["Co", "4c", 0.25, 0.25, 0.25], ["Ir", "4d", 0.75, 0.75, 0.75], ["Al", "4b", 0.5, 0.5, 0.5]], "relaxed_in": "r²SCAN", "starting_structure": "a calculated one from the Open Quantum Materials Database"}, "values": {"sites": {"Ir": {"isomer_shift_mm_per_s": 1.29, "quadrupole_splitting_mm_per_s": 0, "contact_hyperfine_field_T": null}}}, "ground_state": {"method": "r²SCAN", "program": "dft", "energy_above_hull_meV_per_atom": 0, "magnetic_order": "ferromagnetic"}, "notes_on_the_results": {"notes": ["At Ir the calculation gives a contact hyperfine field of +53.2 T, counted as positive along the crystal's net spin moment.", "By Löwdin's projections, Ir's d orbitals hold 8.05 electrons. These counts move charge from anions to cations, so they compare only between sites with like neighbours, and to about 0.03 electron."]}, "run_times": {"this_property": ["r²SCAN single point with electric field gradients (4 atoms, 27×27×27 k-mesh, spin-polarised, 800 eV cutoff): 1.8 min on 16 vCPUs (AMD EPYC).", "r²SCAN single point with electric field gradients (4 atoms, 20×20×20 k-mesh, spin-polarised, 800 eV cutoff): 3.7 min on 4 vCPUs (AMD EPYC).", "r²SCAN single point (4 atoms, 16×16×16 k-mesh, spin-polarised): 45 s on 4 vCPUs (AMD EPYC).", "Together these used 46 vCPU-minutes."]}}